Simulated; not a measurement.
{"formula": "Y10Ga3Sb3", "space_group": "P-62m", "property": "Bader charges", "method": {"name": "r²SCAN, with Bader's analysis of an all-electron density by linearised augmented plane waves (LAPW), on the structure that was relaxed by PAW", "program": "The DFT code, after a first analysis in the DFT code", "known_error": "LAPW is used since a first analysis by PAW showed a very flat density between the atoms. There a small change of the density can create, remove or multiply the electrons outside the atoms, and the DFT code warns that even a small error or strain can change an atom's charge by over 1 e. We give no figure for LAPW's own error, and these values are for one functional, one volume and one k-mesh, and for its default basis. A larger basis can still change or remove a faint maximum."}, "notes": ["Sites are numbered by element in the order of the structure's list, and are given only where an element's atoms differ by 0.05 e or more.", "A Bader charge is not an oxidation state: in a salt it's usually smaller, and in an alloy it also counts how the atoms share the space.", "Our own script averages the atoms' charges, and gives any maximum of the density on a bond between two like atoms of a non-metal or metalloid to those atoms.", "Electrons between the atoms, as in an electride, count as an atom's unless the density has a maximum there.", "The values leave out spin–orbit coupling."], "caution": "The crystal's structure or ground state is in some doubt; see the notes after the results.", "values": {"mean_charges_e": {"Y": 1.35, "Ga": -2.31, "Sb": -2.09}, "charges_of_unlike_sites_e": {"Y1": 1.38, "Y2": 1.22, "Y3": 1.43}, "mean_basin_volumes_Å3": {"Y": 19.8, "Ga": 36.9, "Sb": 40.2}, "electrons_outside_the_atoms_per_formula_unit": 0.32}, "structure": {"cell": {"a": 8.756, "c": 6.529}, "sites": [["Y", "3f", 0.2408, 0, 0], ["Y", "3g", 0.7604, 0, 0.5], ["Y", "4h", "1/3", "2/3", 0.2399], ["Ga", "3f", 0.6069, 0, 0], ["Sb", "3g", 0.3967, 0, 0.5]], "relaxed_in": "r²SCAN", "starting_structure": "a calculated one from the Alexandria database"}, "ground_state": {"method": "r²SCAN", "program": "dft", "energy_above_hull_meV_per_atom": 2, "magnetic_order": "ferromagnetic", "kind_of_order_is_decided_in_this_method": false}, "notes_on_the_results": {"notes": ["The density has maxima away from the nuclei, whose 0.32 electrons per formula unit belong to no atom.", "Those maxima are faint: on the way to a nearby nucleus the density falls by at most 0.31%. The charges of a formula unit's atoms add up to the electrons outside the atoms, and so depend on them too.", "A run by PAW on the same build, with a cutoff of 700 eV, has 0.32 electrons per formula unit outside the atoms, and the same charges within 0.01 e.", "The LAPW run was spin-polarised, and its cell of 16 atoms ended with an absolute magnetisation of 1.36 μB, for the first analysis's 1.31. Its warning lost_moment compares with the moments that it began with.", "The remaining notes are on the crystal's structure and ground state.", "The magnetic order is undecided, since the lowest states are too close to rank with confidence. DFT often gives a metal weak moments that the real one lacks, so this one's may not be real."]}, "run_times": {"this_property": ["r²SCAN single point with Bader charges (16 atoms, 288 k-points, spin-polarised): 1.8 min on 16 vCPUs (AMD EPYC).", "r²SCAN all-electron LAPW single point with Bader charges (16 atoms, 288 k-points, spin-polarised): 11 min on 16 vCPUs (Intel Xeon).", "r²SCAN single point with Bader charges (16 atoms, 288 k-points, spin-polarised, 700 eV cutoff): 6.9 min on 4 vCPUs (Intel Xeon).", "Together these used 3.9 vCPU-hours."]}}